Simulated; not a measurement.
{"fragment": "Al(CH3)", "formula": "AlCH3", "face": "Al₃Sc(111)", "about": "Part of a network of reactions for the thermal atomic layer deposition of Al3Sc on itself. The slab was cut from the crystal at rev-vdW-DF2's lattice (a = 4.094 Å), and is 7.3 Å thick, with its lowest 50% of atoms held and Al and Sc outermost. In rev-vdW-DF2 it had the lowest surface energy of 9 endings of 5 low-index faces that aren't polar, each in its smallest cell, at chemical potentials midway between those of the film's equilibria with its two neighbouring solids. In rev-vdW-DF2's tests of this slab with Cl, CO and an adatom, a finer k-mesh than the energies' moved an energy of adsorption by up to 0.03 eV (2.3%), a wider cell (where the site was the same) by 0.04 eV (2.8%), and more held layers by 0.11 eV (7.6%), where the percentages are of those energies' mean size.", "method": "Plane-wave PAW DFT. rev-vdW-DF2 made the structures and vibrations, from starts that learned potentials proposed, and r²SCAN+rVV10, optB88-vdW and RPBE are single points on those structures. optB88-vdW is close kin to rev-vdW-DF2, so their agreement shows little, and RPBE has no dispersion, so it binds large fragments too weakly. A star marks what is adsorbed. Each fragment is alone in its cell on a clean face, where a film that grows is crowded and rough. Energies are electronic, with no zero-point energy unless they say so. The slab is Al48Sc16, with its lowest 32 atoms held, in a cell of 1.16 nm² by 25 Å, with a dipole correction. Its k-mesh is 2×2 shifted for structures and 3×3 shifted for energies, which are extrapolated from a Gaussian smearing of 0.2 eV. Each energy had a search for lower electronic states. rev-vdW-DF2's also tested for a magnet, and the other methods have spin only where it found one. Free molecules and solids were relaxed in rev-vdW-DF2 too, in cells and meshes of their own, and each method has one cutoff for them and the slab. Atoms count as bonded within 1.22 times the sum of their covalent radii plus 0.1 Å, and hollows of different stacking aren't told apart. Wavenumbers are with the slab held still, so by the reduced mass the stretch of a bond to one of its atoms is too low, by up to about half where that atom is much the lighter.", "search": "The learned potential PET-MAD relaxed 40 starts, which were made by docking it at random sites. It then tried 16 changes to the lowest. Another learned potential relaxed 96 more starts. DFT relaxed 4 of the proposed structures.", "known_errors": ["Against 9 binding energies of H, O and small molecules on Ru, Rh and Ir, derived from measurements, the mean absolute error was 0.33 eV (29% of the mean size) in rev-vdW-DF2, 0.49 (43%) in r²SCAN+rVV10, 0.33 (29%) in optB88-vdW and 0.29 (25%) in RPBE. In rev-vdW-DF2, all of them were too strong. RPBE's error is mostly that of NH₃ and two alkanes, which it binds too weakly or not at all. In rev-vdW-DF2, 7 differences between them of over 0.2 eV (0.61 on average) were 25% off, and 100% had the right sign. So rev-vdW-DF2 missed our pass mark (0.2 eV and 25%, with differences under 50% off and 85% right in sign). Trends between faces are barely tested. No measured case had a halogen, a precursor or a large ligand, or was on Mo or a compound.", "In all 26 whole reactions that were checked against tabulated enthalpies (of metal halides, carbonyls and RuO₄), all four methods put the way from the gaseous precursor to the film too far uphill, by a mean 1.6 to 1.9 eV a molecule (47% to 57% of the mean size). Their spread doesn't show this error, and how it's shared among the steps is unknown.", "A random 75 early fragments were searched again, about three times as hard and from another seed. In rev-vdW-DF2 that found a state over 0.1 eV lower (3% of a mean formation energy) in 6 of them, by at most 0.8 eV. The larger ones among them had had about 50 to 65 starts on PET-MAD, where later ones have 112."], "formation_energy_eV": {"reaction": "Al(solid) + CH4(g) → Al(CH3)* + 0.5 H2(g)", "rev-vdW-DF2": 0.07, "r²SCAN+rVV10": 0.03, "optB88-vdW": -0.04, "RPBE": 0.28, "range": "0.32 eV, 305% of their mean size (0.11 eV without RPBE)", "signs": "differ"}, "in_rev-vdW-DF2": {"bonded": "Al to 3 Al", "bonds_to_the_slab_Å": {"Al1–Al(s)": [2.59, 2.59, 2.6]}, "own_bonds_Å": {"Al1–C2": 1.97, "C2–H3": 1.1, "C2–H4": 1.1, "C2–H5": 1.1}, "bader_charge_e": 0.42, "bader_charges_e": {"Al1": 1.1, "C2": -0.72, "H3": 0.01, "H4": 0.01, "H5": 0.01}, "work_function_eV": {"clean": 4.43, "with_it": 4.31}, "largest_move_of_a_slab_atom_Å": 0.22, "wavenumbers_cm-1": "43 75 81 158 160 215 626 644 644 1163 1397 1398 2940 3022 3024", "poses_and_their_eV_above_it_on_the_structures_mesh": [["Al to 3 Al", 0.0], ["Al to 3 Al", 0.02]], "structure_Å": "Al1 0.00 0.00 1.72; C2 -0.01 0.00 3.69; H3 0.88 0.50 4.09; H4 -0.04 -1.02 4.08; H5 -0.90 0.54 4.07; Al(s) 0.00 1.84 -0.11; Al(s) 1.61 -0.93 -0.10; Al(s) -1.59 -0.92 -0.11"}, "run_times": ["a search for a fragment's poses with the learned potential PET-MAD (69 atoms): 233 s on 16 vCPUs (AMD EPYC).", "relaxations with a learned potential, and not DFT (69 atoms): 16 s on one shared H100.", "rev-vdW-DF2 relaxation of a slab, 5 runs (64 to 69 atoms): 17 to 149 s each on 16 vCPUs (AMD EPYC).", "rev-vdW-DF2 single point on a slab, with a search for lower electronic states, 3 runs (64 to 69 atoms): 14 to 186 s each on 16 vCPUs (AMD EPYC).", "r²SCAN+rVV10 single point on a slab, with a search for lower electronic states, 2 runs (64 to 69 atoms): 59 to 100 s each on 16 vCPUs (AMD EPYC).", "optB88-vdW single point on a slab, with a search for lower electronic states, 2 runs (64 to 69 atoms): 23 to 54 s each on 16 vCPUs (AMD EPYC).", "RPBE single point on a slab, with a search for lower electronic states, 2 runs (64 to 69 atoms): 12 to 33 s each on 16 vCPUs (AMD EPYC).", "rev-vdW-DF2 force constants of an adsorbate by finite differences in the DFT code (69 atoms): 364 s on 16 vCPUs (AMD EPYC)."]}